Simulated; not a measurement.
{"formula": "ScPd8", "space_group": "I4/mmm", "property": "relaxed structure and formation energy", "method": {"name": "r²SCAN", "program": "dft", "known_error": "On alloys and other crystals with few anions or none in our tests, it missed measured formation enthalpies by 0.05 eV per atom and volumes by 1.5% on average. Its competing phases and elements may have used any of our builds. Put on one zero, their energies agreed within 0.13 meV per atom in nine of ten, but about one magnetic run in fifty ended in another state."}, "notes": ["A learned potential took the relaxation's first steps, and DFT finished it. No distortion of lower symmetry was looked for, except any that an order of spins or orbitals brings, so the crystal may be unstable against one.", "The hull is built from a list of measured and predicted phases of these elements, in the same method. Most of those were relaxed by a learned potential and then loosely by DFT, which in a few left the potential's cell as it was.", "In our tests the cohesive energies of 22 transition metals missed by 0.4 eV per atom on average, and a compound carries its elements' errors in proportion.", "The states at the Fermi level are averaged over about 0.1 eV.", "A label such as Pd1 counts that element's sites, in the structure's order.", "The formation energy is relative to hcp Sc (ferromagnetic in r²SCAN, unlike the real metal; the moments lower that metal by about 40 meV per Sc atom) and fcc Pd (ferromagnetic in r²SCAN, unlike the real metal; the moments lower that metal by about 10 meV per Pd atom).", "Our list of phases has no other structure of this formula, so none was compared."], "values": {"formation_energy_eV_per_atom": -0.417, "energy_above_hull_meV_per_atom": 0, "cohesive_energy_eV_per_atom": 4.51, "band_gap_eV": 0.0, "states_at_fermi_level_per_eV_per_atom": 1.11, "unenhanced_sommerfeld_coefficient_mJ_per_K2_per_mol_of_atoms": 2.62, "density_g_per_cm3": 10.84, "volume_Å3_per_atom": 15.25, "magnetic_order": "none", "dimensions_of_bonding": 3, "is_polar": false, "nearest_neighbours_Å": {"Pd–Pd": 2.78, "Sc–Pd": 2.78}, "neighbours": {"Sc": "12 Pd at 2.78 Å [cuboctahedron]", "Pd1": "10 Pd (6 at 2.78 and 4 at 2.79 Å) and 2 Sc at 2.78 Å [cuboctahedron]", "Pd2": "11 Pd (4 at 2.78, 6 at 2.79 and 1 at 2.80 Å) and 1 Sc at 2.78 Å [cuboctahedron]"}, "shortest_distances_of_other_pairs_Å": {"Sc–Sc": 3.93}, "lowest_mixture_of_other_formulas": [{"formula": "ScPd5", "space_group": "Cmmm", "share_of_atoms": 0.667, "formation_energy_eV_per_atom": -0.607, "structure_is_from": "OQMD"}, {"formula": "Pd", "share_of_atoms": 0.333}], "energy_above_that_mixture_meV_per_atom": -13}, "structure": {"cell": {"a": 8.36, "c": 3.928}, "sites": [["Sc", "2a", 0, 0, 0], ["Pd", "8h", 0.3333, 0.3333, 0], ["Pd", "8i", 0.3326, 0, 0]], "relaxed_in": "r²SCAN", "before_relaxation": {"source": "a calculated one, made by putting other elements into a structure from the Materials Project or the Crystallography Open Database and relaxing it with the learned potential PET-OMat", "space_group": "I4/mmm", "cell": {"a": 8.381, "c": 4.009}, "sites": [["Sc", "2a", 0, 0, 0], ["Pd", "8h", 0.3333, 0.3333, 0], ["Pd", "8i", 0.3325, 0, 0]]}}, "notes_on_the_results": {"notes": ["The relaxed crystal is itself among the listed phases, one from Alexandria.", "No lower state came from starting with parallel or opposed spins. The first, coarse run had moments, which died in the relaxation."]}, "run_times": {"relaxation_and_ground_state": ["The learned potential PET-MAD, first guess at the structure, which DFT may not use (9 atoms): 10 s on 4 vCPUs (AMD EPYC).", "r²SCAN single point, 10 runs (9 atoms): from 9 s (320 k-points, light settings) to 17 s (320 k-points, spin-polarised, light settings) on 4 vCPUs (AMD EPYC), summing to 2.4 min.", "r²SCAN single point, 8 runs (spin-polarised, light settings): from 9 s (18 atoms, 160 k-points) to 15 s (9 atoms, 320 k-points) on 16 vCPUs (AMD EPYC), summing to 91 s.", "r²SCAN relaxation, 2 runs (9 atoms, 320 k-points, spin-polarised): 11 s (6 steps) and 11 s (5 steps) on 16 vCPUs (AMD EPYC).", "r²SCAN single point with band energies (9 atoms, 320 k-points, bands at 159 k-points): 7 s on 16 vCPUs (AMD EPYC).", "Together these used 42 vCPU-minutes."]}}